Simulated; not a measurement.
{"formula": "SrPt4In", "space_group": "F-43m", "property": "Bader charges", "method": {"name": "r²SCAN, with Bader's analysis of the density", "program": "our DFT code", "known_error": "In our tests on over 100 crystals, our DFT code's and VASP's mean charges of an element differed by 0.01 e in the median, and by about 0.3 e at most, in perchlorates, where our DFT code's match a calculation with all the electrons."}, "notes": ["A Bader charge is not an oxidation state: in a salt it's usually smaller, and in an alloy it also counts how the atoms share the space.", "Our own script averages the atoms' charges, and gives any maximum of the density on a bond between two like atoms of a non-metal or metalloid to those atoms.", "Electrons between the atoms, as in an electride, count as an atom's unless the density has a maximum there.", "The values leave out spin–orbit coupling."], "values": {"mean_charges_e": {"Sr": 1.38, "Pt": -0.53, "In": 0.73}, "mean_basin_volumes_Å3": {"Sr": 15.7, "Pt": 19.8, "In": 18.8}}, "structure": {"cell": {"a": 7.684}, "sites": [["Sr", "4a", 0, 0, 0], ["Pt", "16e", 0.6244, 0.6244, 0.6244], ["In", "4c", 0.25, 0.25, 0.25]], "relaxed_in": "r²SCAN", "starting_structure": "a calculated one from the Alexandria database"}, "ground_state": {"method": "r²SCAN", "program": "our DFT code", "energy_above_hull_meV_per_atom": 49, "magnetic_order": "none"}, "run_times": {"this_property": ["Our DFT code, r²SCAN single point with Bader charges (6 atoms, 9×9×9 k-mesh): 11 s on 4 vCPUs (AMD EPYC)."]}}